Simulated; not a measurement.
{"series": "dissociative adsorption, as the face changes (reaction: HCl(g) → Cl* + H*; crystal: GaAs; cover of the other sites: none)", "what_changes": "the face", "about": "These values are gathered from the members' own records, and the series may have further members that aren't given here. A pair of members is compared in the methods that have both. The methods disagree on it if two put it in opposite orders, each by more than any stated margin, and it's otherwise too close to tell if one is within that margin. Signs are counted likewise. A percentage is null where the mean size is within the margin. Agreement between methods doesn't show that they're right.", "quantities": [{"quantity": "the barrier from the lowest earlier minimum on the surface to the saddle, in eV"}, {"quantity": "the largest rise on the whole way from the reactants to the products, any desorption included, in eV"}, {"quantity": "the saddle's energy from the gas, in eV", "methods_and_checks": ["Plane-wave PAW DFT on slabs in the DFT code, with no zero-point terms. A learned potential proposed the structures, r²SCAN+rVV10 converged them, and any other method is a single point on those. This sort of step missed our check against measurements. Against 3 measured activation energies of hydrides' and HCl's sticking on Si(001) and Ge(001), with zero-point terms added and the lowest of our mechanisms for each, r²SCAN+rVV10 was off by 0.33 eV on average (98% of their mean size), and too low in each. On the same structures the error was 0.26 eV (77%) in HSE06-D3(BJ), 0.21 eV (62%) in rev-vdW-DF2, 0.19 eV (57%) in RPBE. An apparent activation energy of sticking is only a rough measure of the saddle's energy from the gas. RPBE has no dispersion term, so can put a state that dispersion binds, as it does a large adsorbed molecule, far too high. The methods' agreement is therefore also counted without it."], "members": [{"member": "(001)-c(4×4)β, at the two atoms of one dimer (bare As and bare As)", "note": "Its own record lists a doubt. ", "r²SCAN+rVV10": 0.69, "HSE06-D3(BJ)": 0.73, "rev-vdW-DF2": 0.62, "RPBE": 1.06}, {"member": "(001)-β2(2×4), at the two atoms of one dimer (bare As and bare As)", "note": "Its own record lists a doubt. Its barrier is out of a deeper well, in which a bond has already changed. ", "r²SCAN+rVV10": 0.57, "HSE06-D3(BJ)": 0.62, "rev-vdW-DF2": 0.53, "RPBE": 0.94}, {"member": "(111)B-2×2, at two atoms of one trimer (bare As and bare As)", "note": "Its own record lists a doubt. ", "r²SCAN+rVV10": 1.06, "HSE06-D3(BJ)": 1.08, "rev-vdW-DF2": 0.97, "RPBE": 1.26, "ωB97M-V": 1.31}], "agreement": {"margin": 0.03, "all methods but RPBE": {"on_each_member's_sign": {"agree": 3, "disagree": 0}, "on_each_pair's_order": {"agree": 3, "disagree": 0}}, "all methods": {"on_each_member's_sign": {"agree": 3, "disagree": 0}, "on_each_pair's_order": {"agree": 3, "disagree": 0}}, "HSE06-D3(BJ) against r²SCAN+rVV10": {"on_each_member's_sign": {"agree": 3, "disagree": 0}, "on_each_pair's_order": {"agree": 3, "disagree": 0}, "mean_difference": 0.0367, "mean_absolute_difference_as_percent_of_the_mean_size": 4.7, "mean_absolute_difference_in_changes_between_members_as_percent_of_their_mean_size": 6.1}, "rev-vdW-DF2 against r²SCAN+rVV10": {"on_each_member's_sign": {"agree": 3, "disagree": 0}, "on_each_pair's_order": {"agree": 3, "disagree": 0}, "mean_difference": -0.0667, "mean_absolute_difference_as_percent_of_the_mean_size": 8.6, "mean_absolute_difference_in_changes_between_members_as_percent_of_their_mean_size": 10.2}, "RPBE against r²SCAN+rVV10": {"on_each_member's_sign": {"agree": 3, "disagree": 0}, "on_each_pair's_order": {"agree": 3, "disagree": 0}, "mean_difference": 0.313, "mean_absolute_difference_as_percent_of_the_mean_size": 40.5, "mean_absolute_difference_in_changes_between_members_as_percent_of_their_mean_size": 34.7}}}, {"quantity": "the adsorption energy, in eV", "methods_and_checks": ["Plane-wave PAW DFT on slabs in the DFT code, with no zero-point terms. A learned potential proposed the structures, r²SCAN+rVV10 converged them, and any other method is a single point on those. This sort of step missed our check against measurements. Against 3 measured activation energies of hydrides' and HCl's sticking on Si(001) and Ge(001), with zero-point terms added and the lowest of our mechanisms for each, r²SCAN+rVV10 was off by 0.33 eV on average (98% of their mean size), and too low in each. On the same structures the error was 0.26 eV (77%) in HSE06-D3(BJ), 0.21 eV (62%) in rev-vdW-DF2, 0.19 eV (57%) in RPBE. An apparent activation energy of sticking is only a rough measure of the saddle's energy from the gas. RPBE has no dispersion term, so can put a state that dispersion binds, as it does a large adsorbed molecule, far too high. The methods' agreement is therefore also counted without it."], "members": [{"member": "(001)-c(4×4)β, at the two atoms of one dimer (bare As and bare As)", "note": "Its own record lists a doubt. ", "r²SCAN+rVV10": -0.2, "HSE06-D3(BJ)": -0.24, "rev-vdW-DF2": -0.18, "RPBE": 0.05}, {"member": "(001)-β2(2×4), at the two atoms of one dimer (bare As and bare As)", "note": "Its own record lists a doubt. Its barrier is out of a deeper well, in which a bond has already changed. ", "r²SCAN+rVV10": -0.33, "HSE06-D3(BJ)": -0.37, "rev-vdW-DF2": -0.26, "RPBE": 0.04}, {"member": "(111)B-2×2, at two atoms of one trimer (bare As and bare As)", "note": "Its own record lists a doubt. ", "r²SCAN+rVV10": -0.33, "HSE06-D3(BJ)": -0.4, "rev-vdW-DF2": -0.31, "RPBE": -0.07, "ωB97M-V": -0.28}], "agreement": {"margin": 0.03, "all methods but RPBE": {"on_each_member's_sign": {"agree": 3, "disagree": 0}, "on_each_pair's_order": {"agree": 2, "disagree": 0, "too_close_to_tell": 1}}, "all methods": {"on_each_member's_sign": {"agree": 1, "disagree": 2}, "on_each_pair's_order": {"agree": 1, "disagree": 0, "too_close_to_tell": 2}}, "HSE06-D3(BJ) against r²SCAN+rVV10": {"on_each_member's_sign": {"agree": 3, "disagree": 0}, "on_each_pair's_order": {"agree": 2, "disagree": 0, "too_close_to_tell": 1}, "mean_difference": -0.05, "mean_absolute_difference_as_percent_of_the_mean_size": 17.4, "mean_absolute_difference_in_changes_between_members_as_percent_of_their_mean_size": 23.1}, "rev-vdW-DF2 against r²SCAN+rVV10": {"on_each_member's_sign": {"agree": 3, "disagree": 0}, "on_each_pair's_order": {"agree": 2, "disagree": 0, "too_close_to_tell": 1}, "mean_difference": 0.0367, "mean_absolute_difference_as_percent_of_the_mean_size": 12.8, "mean_absolute_difference_in_changes_between_members_as_percent_of_their_mean_size": 38.5}, "RPBE against r²SCAN+rVV10": {"on_each_member's_sign": {"agree": 1, "disagree": 2}, "on_each_pair's_order": {"agree": 1, "disagree": 0, "too_close_to_tell": 2}, "mean_difference": 0.293, "mean_absolute_difference_as_percent_of_the_mean_size": 102.3, "mean_absolute_difference_in_changes_between_members_as_percent_of_their_mean_size": 92.3}}}, {"quantity": "the reaction energy, in eV", "methods_and_checks": ["Plane-wave PAW DFT on slabs in the DFT code, with no zero-point terms. A learned potential proposed the structures, r²SCAN+rVV10 converged them, and any other method is a single point on those. This sort of step missed our check against measurements. Against 3 measured activation energies of hydrides' and HCl's sticking on Si(001) and Ge(001), with zero-point terms added and the lowest of our mechanisms for each, r²SCAN+rVV10 was off by 0.33 eV on average (98% of their mean size), and too low in each. On the same structures the error was 0.26 eV (77%) in HSE06-D3(BJ), 0.21 eV (62%) in rev-vdW-DF2, 0.19 eV (57%) in RPBE. An apparent activation energy of sticking is only a rough measure of the saddle's energy from the gas. RPBE has no dispersion term, so can put a state that dispersion binds, as it does a large adsorbed molecule, far too high. The methods' agreement is therefore also counted without it."], "members": [{"member": "(001)-c(4×4)β, at the two atoms of one dimer (bare As and bare As)", "note": "Its own record lists a doubt. ", "r²SCAN+rVV10": -0.27, "HSE06-D3(BJ)": -0.31, "rev-vdW-DF2": -0.18, "RPBE": 0.24}, {"member": "(001)-β2(2×4), at the two atoms of one dimer (bare As and bare As)", "note": "Its own record lists a doubt. Its barrier is out of a deeper well, in which a bond has already changed. ", "r²SCAN+rVV10": -0.33, "HSE06-D3(BJ)": -0.37, "rev-vdW-DF2": -0.25, "RPBE": 0.23}, {"member": "(111)B-2×2, at two atoms of one trimer (bare As and bare As)", "note": "Its own record lists a doubt. ", "r²SCAN+rVV10": -0.19, "HSE06-D3(BJ)": -0.26, "rev-vdW-DF2": -0.16, "RPBE": 0.31, "ωB97M-V": -0.24}], "agreement": {"margin": 0.03, "all methods but RPBE": {"on_each_member's_sign": {"agree": 3, "disagree": 0}, "on_each_pair's_order": {"agree": 2, "disagree": 0, "too_close_to_tell": 1}}, "all methods": {"on_each_member's_sign": {"agree": 0, "disagree": 3}, "on_each_pair's_order": {"agree": 1, "disagree": 0, "too_close_to_tell": 2}}, "HSE06-D3(BJ) against r²SCAN+rVV10": {"on_each_member's_sign": {"agree": 3, "disagree": 0}, "on_each_pair's_order": {"agree": 3, "disagree": 0}, "mean_difference": -0.05, "mean_absolute_difference_as_percent_of_the_mean_size": 19.0, "mean_absolute_difference_in_changes_between_members_as_percent_of_their_mean_size": 21.4}, "rev-vdW-DF2 against r²SCAN+rVV10": {"on_each_member's_sign": {"agree": 3, "disagree": 0}, "on_each_pair's_order": {"agree": 2, "disagree": 0, "too_close_to_tell": 1}, "mean_difference": 0.0667, "mean_absolute_difference_as_percent_of_the_mean_size": 25.3, "mean_absolute_difference_in_changes_between_members_as_percent_of_their_mean_size": 42.9}, "RPBE against r²SCAN+rVV10": {"on_each_member's_sign": {"agree": 0, "disagree": 3}, "on_each_pair's_order": {"agree": 2, "disagree": 0, "too_close_to_tell": 1}, "mean_difference": 0.523, "mean_absolute_difference_as_percent_of_the_mean_size": 198.7, "mean_absolute_difference_in_changes_between_members_as_percent_of_their_mean_size": 42.9}}}]}